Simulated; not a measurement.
{"formula": "Pd9Pt2Au", "space_group": "P4/mmm", "property": "Mössbauer parameters", "of": {"nucleus": "197Au"}, "method": {"name": "r²SCAN", "program": "dft", "known_error": "Those of linear gold(I) were 11 to 38% too small, and those of square-planar gold(III) up to 1.9 mm/s off, most of all where the measured one is near zero. These runs use the DFT code's usual PAW data, as the ground state did."}, "notes": ["The hyperfine field rests on the calculated magnetic order, leaves out its orbital and dipolar parts, which can be as large, and isn't given as a value. It has hardly been tested at this nucleus, and may be several times off.", "Spin–orbit coupling is left out, which can move the gradients at and beside Pt and Au. In our tests it moved some heavy elements' by next to nothing, and Bi's in Bi₂Se₃ by over half.", "The gradients are those of the magnetic state, whose order, uneven filling of the orbitals or slight distortion can give a site a gradient or an asymmetry that the structure's symmetry forbids.", "The remaining notes are on the crystal's structure and ground state.", "The magnetic orders were compared without spin–orbit coupling, which is strong on Pt, and can change which is lowest."], "caution": "The crystal's structure or ground state is in some doubt; see the notes after the results.", "structure": {"cell": {"a": 3.93, "c": 11.799}, "sites": [["Pd", "1a", 0, 0, 0], ["Pd", "2e", 0, 0.5, 0.5], ["Pd", "2g", 0, 0, 0.3348], ["Pd", "4i", 0, 0.5, 0.1703], ["Pt", "2h", 0.5, 0.5, 0.336], ["Au", "1c", 0.5, 0.5, 0]], "relaxed_in": "r²SCAN", "starting_structure": "a calculated one from the Alexandria database"}, "values": {"sites": {"Au": {"isomer_shift_mm_per_s": null, "quadrupole_splitting_mm_per_s": 0.21, "Vzz_1e21_V_per_m2": 2.02, "asymmetry": 0, "Vzz_axis": "along c", "contact_hyperfine_field_T": null}}}, "ground_state": {"method": "r²SCAN", "program": "dft", "energy_above_hull_meV_per_atom": 7, "magnetic_order": "ferromagnetic", "kind_of_order_is_decided_in_this_method": false}, "notes_on_the_results": {"notes": ["The parameters are for atoms at rest. Velocities are for the γ ray of 77.3 keV. The splitting has the sign of eQVzz, for the ground level's tabulated quadrupole moment Q of +547 mb (Stone, IAEA, INDC(NDS)-0833, 2021).", "At Au the isomer shift comes out as +1.26 mm/s.", "At Au, a coarser mesh of k-points changes the quadrupole splitting by 0.03 mm/s.", "At Au the calculation gives a contact hyperfine field of −14.8 T, counted as positive along the crystal's net spin moment.", "By Löwdin's projections in the DFT code, Au's d orbitals hold 9.70 electrons, and dxy + dx²−y² − (dxz + dyz)/2 − dz² is +0.01, with z along the axis of Vzz. These counts move charge from anions to cations, so they compare only between sites with like neighbours, and to about 0.03 electron. A positive imbalance makes Vzz more positive, but uneven p orbitals, which aren't counted, often outweigh it.", "The isomer shift is against a source in Pt, from the density at the nucleus by a straight line that is fitted to the measured shifts of 12 sites. It misses those by nearly a fifth of their range, so the shift isn't given as a value.", "The remaining notes are on the crystal's structure and ground state.", "The magnetic order is undecided, since the lowest states are too close to rank with confidence. DFT often gives a metal weak moments that the real one lacks, so this one's may not be real.", "Spin–orbit coupling takes the ground state's largest spin moment from 0.49 to 0.21 μB."]}, "run_times": {"this_property": ["r²SCAN single point with electric field gradients, 3 runs (12 atoms, 1,014 k-points, spin-polarised): 61 s to 1.8 min each on 16 vCPUs (Intel Xeon), summing to 3.9 min.", "r²SCAN search for the lowest filling of the orbitals with electric field gradients (12 atoms, 1,014 k-points, spin-polarised): 1.9 min on 16 vCPUs (Intel Xeon).", "r²SCAN single point with electric field gradients on a coarser k-mesh as a check (12 atoms, 486 k-points, spin-polarised): 71 s on 4 vCPUs (Intel Xeon).", "r²SCAN single point (12 atoms, 486 k-points, spin-polarised): 29 s on 16 vCPUs (AMD EPYC).", "Together these used 1.8 vCPU-hours."]}}